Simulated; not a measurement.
{"formula": "In8As", "space_group": "I4/mmm", "property": "electric field gradients and quadrupole couplings", "method": {"name": "r²SCAN", "program": "dft", "known_error": "In our tests on 74 crystals, 83 quadrupole couplings of various elements lay typically 10% from the measured ones, and within 25% four times in five, though small ones can be far off."}, "notes": ["The gradients are for atoms at rest. Vzz is the tensor's principal value of largest size. A coupling is the size of eQVzz/h, for the isotope's tabulated quadrupole moment Q (Stone, IAEA, INDC(NDS)-0833, 2021). A site's number counts its element's sites in the structure's order.", "Spin–orbit coupling is left out, which can move the gradients at and beside In. In our tests it moved some heavy elements' by next to nothing, and Bi's in Bi₂Se₃ by over half."], "caution": "Some of these results are doubtful; see the notes after them.", "values": {"sites": {"In1": {"Vzz_1e21_V_per_m2": 8.43, "asymmetry": 0.46, "isotope": "115In", "quadrupole_coupling_size_MHz": 157, "highest_NQR_line_MHz": 25.8}, "In2": {"Vzz_1e21_V_per_m2": 4.39, "asymmetry": 0.66, "isotope": "115In", "quadrupole_coupling_size_MHz": 82.0, "highest_NQR_line_MHz": 13.2}, "As": {"Vzz_1e21_V_per_m2": 4.3, "asymmetry": 0.0, "Vzz_axis": "along c", "isotope": "75As", "quadrupole_coupling_size_MHz": 32.4, "highest_NQR_line_MHz": 16.2}}}, "structure": {"cell": {"a": 9.321, "c": 5.357}, "sites": [["In", "8h", 0.3363, 0.3363, 0], ["In", "8i", 0.3208, 0, 0], ["As", "2a", 0, 0, 0]], "relaxed_in": "r²SCAN", "starting_structure": "a calculated one from the Alexandria database"}, "ground_state": {"method": "r²SCAN", "program": "dft", "energy_above_hull_meV_per_atom": 128, "magnetic_order": "none"}, "notes_on_the_results": {"notes": ["By Löwdin's projections, As's p orbital along the axis of Vzz holds 1.09 electrons, and the two across it 1.14 each on average. These counts move charge from anions to cations, so they compare only between sites with like neighbours, and to about 0.03 electron. In our tests an imbalance of under 0.2 electron followed the gradient poorly.", "At In1 and In2, a coarser mesh of k-points may change the gradient by up to a quarter, or by 0.04 × 10²¹ V/m² where it is small."]}, "run_times": {"this_property": ["r²SCAN single point with electric field gradients (9 atoms, 2,048 k-points): 31 s on 16 vCPUs (Intel Xeon).", "r²SCAN single point with electric field gradients (9 atoms, 864 k-points): 54 s on 4 vCPUs (Intel Xeon).", "r²SCAN single point (9 atoms, 384 k-points): 47 s on 4 vCPUs (Intel Xeon).", "Together these used 15 vCPU-minutes."]}}